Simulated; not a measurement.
{"formula": "LiCu2Se2", "space_group": "P-3m1", "property": "Bader charges", "method": {"name": "r²SCAN, with Bader's analysis of the density", "program": "our DFT code", "known_error": "In our tests on over 100 crystals, our DFT code's and VASP's mean charges of an element differed by 0.01 e in the median, and by about 0.3 e at most, in perchlorates, where our DFT code's match a calculation with all the electrons."}, "notes": ["A Bader charge is not an oxidation state: in a salt it's usually smaller, and in an alloy it also counts how the atoms share the space.", "Our own script averages the atoms' charges, and gives any maximum of the density on a bond between two like atoms of a non-metal or metalloid to those atoms.", "Electrons between the atoms, as in an electride, count as an atom's unless the density has a maximum there."], "structure": {"cell": {"a": 3.897, "c": 6.637}, "sites": [["Li", "1a", 0, 0, 0], ["Cu", "2d", "1/3", "2/3", 0.3837], ["Se", "2d", "1/3", "2/3", 0.7542]], "relaxed_in": "r²SCAN", "starting_structure": "a calculated one from the Alexandria database"}, "values": {"mean_charges_e": {"Li": 0.9, "Cu": 0.44, "Se": -0.89}, "mean_basin_volumes_Å3": {"Li": 3.9, "Cu": 13.2, "Se": 28.5}}, "ground_state": {"method": "r²SCAN", "program": "our DFT code", "energy_above_hull_meV_per_atom": 11, "magnetic_order": "none"}, "run_times": {"this_property": ["Our DFT code, r²SCAN single point with Bader charges (5 atoms, 1,352 k-points): 29 s on 4 vCPUs (Intel Xeon)."]}}